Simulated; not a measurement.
{"formula": "CuMg2O3", "space_group": "Immm", "property": "Bader charges", "method": {"name": "r²SCAN+U (U = 3 eV on Cu), with Bader's analysis of the density", "program": "our DFT code", "known_error": "In our tests on over 100 crystals, our DFT code's and VASP's mean charges of an element differed by 0.01 e in the median, and by about 0.3 e at most, in perchlorates, where our DFT code's match a calculation with all the electrons."}, "notes": ["Sites are numbered by element in the order of the structure's list, and are given only where an element's atoms differ by 0.05 e or more.", "A Bader charge is not an oxidation state: in a salt it's usually smaller, and in an alloy it also counts how the atoms share the space.", "Our own script averages the atoms' charges, and gives any maximum of the density on a bond between two like atoms of a non-metal or metalloid to those atoms.", "The remaining notes are on the crystal's structure and ground state.", "In our tests on ten oxides and oxychlorides of divalent Cu, the gap in r²SCAN with a U missed measured ones by 0.4 eV on average, and was from 1.0 too narrow to 0.4 too wide.", "r²SCAN+U can choose the wrong magnetic order, or give one to a crystal that really has none."], "values": {"mean_charges_e": {"Cu": 1.17, "Mg": 1.75, "O": -1.55}, "charges_of_unlike_sites_e": {"O1": -1.5, "O2": -1.58}, "mean_basin_volumes_Å3": {"Cu": 8.8, "Mg": 4.4, "O": 12.8}}, "structure": {"cell": {"a": 3.038, "b": 4.06, "c": 9.089}, "sites": [["Cu", "2a", 0, 0, 0], ["Mg", "4i", 0, 0, 0.3325], ["O", "2d", 0.5, 0, 0.5], ["O", "4j", 0.5, 0, 0.1726]], "relaxed_in": "r²SCAN+U (U = 3 eV on Cu)", "starting_structure": "a calculated one from the Open Quantum Materials Database"}, "ground_state": {"method": "r²SCAN+U", "program": "our DFT code", "energy_above_hull_meV_per_atom": 66, "magnetic_order": "antiferromagnetic"}, "run_times": {"this_property": ["Our DFT code, r²SCAN+U single point with Bader charges (12 atoms, 400 k-points, spin-polarised): 16 s on 16 vCPUs (AMD EPYC)."]}}